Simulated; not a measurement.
{"formula": "AgNbO3", "space_group": "Pbcm", "property": "electric field gradients and quadrupole couplings", "method": {"name": "r²SCAN", "program": "dft", "known_error": "In our tests on 74 crystals, 83 quadrupole couplings of various elements lay typically 10% from the measured ones, and within 25% four times in five, though small ones can be far off."}, "notes": ["The gradients are for atoms at rest. Vzz is the tensor's principal value of largest size. A coupling is the size of eQVzz/h, for the isotope's tabulated quadrupole moment Q (Stone, IAEA, INDC(NDS)-0833, 2021). A site's number counts its element's sites in the structure's order.", "The remaining notes are on the crystal's structure and ground state.", "A real form can lie above another if it is made at high pressure or temperature. DFT can also misrank two forms, as r²SCAN puts rutile above anatase, and hcp Co above bcc.", "r²SCAN puts Cu's and Ag's filled d levels too high, so such a compound's gap is typically 0.8 to 1.5 eV too narrow, and can close."], "caution": "Some of these results are doubtful; see the notes after them.", "structure": {"cell": {"a": 5.575, "b": 5.639, "c": 15.579}, "sites": [["Ag", "4c", 0.2414, 0.25, 0], ["Ag", "4d", 0.2377, 0.2201, 0.25], ["Nb", "8e", 0.2565, 0.7182, 0.125], ["O", "4c", 0.8088, 0.25, 0], ["O", "4d", 0.3052, 0.7714, 0.25], ["O", "8e", 0.0415, 0.034, 0.6398], ["O", "8e", 0.461, 0.0413, 0.1102]], "relaxed_in": "r²SCAN", "starting_structure": "a measured one from the Crystallography Open Database"}, "values": {"sites": {"Ag1": {"Vzz_1e21_V_per_m2": 5.07, "asymmetry": 0.0}, "Ag2": {"Vzz_1e21_V_per_m2": 4.02, "asymmetry": 0.49}, "Nb": {"Vzz_1e21_V_per_m2": 3.56, "asymmetry": 0.93, "Vzz_axis": "at 35° to its shortest bond (to O)", "isotope": "93Nb", "quadrupole_coupling_size_MHz": 27.6, "highest_NQR_line_MHz": 4.25}, "O1": {"Vzz_1e21_V_per_m2": 1.73, "asymmetry": 0.89, "isotope": "17O", "quadrupole_coupling_size_MHz": 1.07, "highest_NQR_line_MHz": 0.288}, "O2": {"Vzz_1e21_V_per_m2": 1.45, "asymmetry": 0.9, "isotope": "17O", "quadrupole_coupling_size_MHz": 0.898, "highest_NQR_line_MHz": 0.241}, "O3": {"Vzz_1e21_V_per_m2": -0.63, "asymmetry": 0.48, "isotope": "17O", "quadrupole_coupling_size_MHz": 0.387, "highest_NQR_line_MHz": 0.112}, "O4": {"Vzz_1e21_V_per_m2": 0.9, "asymmetry": 0.84, "isotope": "17O", "quadrupole_coupling_size_MHz": 0.557, "highest_NQR_line_MHz": 0.151}}}, "ground_state": {"method": "r²SCAN", "program": "dft", "energy_above_hull_meV_per_atom": 15, "magnetic_order": "none"}, "notes_on_the_results": {"notes": ["By Löwdin's projections, Nb's d orbitals hold 3.08 electrons, and dxy + dx²−y² − (dxz + dyz)/2 − dz² is +0.02, with z along the axis of Vzz. These counts move charge from anions to cations, so they compare only between sites with like neighbours, and to about 0.03 electron. A positive imbalance makes Vzz more positive, but uneven p orbitals, which aren't counted, often outweigh it.", "Where the asymmetry is near 1, Vzz's sign and axis say little.", "The remaining notes are on the crystal's structure and ground state.", "The crystal lies 15 meV per atom above another structure of this formula, one built by analogy in space group C2/m."]}, "run_times": {"this_property": ["r²SCAN single point with electric field gradients (40 atoms, 100 k-points): 20 s on 16 vCPUs (AMD EPYC).", "r²SCAN single point (40 atoms, 100 k-points): 30 s on 16 vCPUs (AMD EPYC).", "Together these used 13 vCPU-minutes."]}}